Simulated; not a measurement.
{"formula": "YPt2In", "space_group": "Amm2", "property": "optical response and colour of a metal", "method": {"name": "r²SCAN", "program": "dft", "known_error": "In our tests on 21 metals, its reflectance near 633 nm missed the measured one by 4 percentage points in the median, but by 19 to 28 in copper, TiN and AuAl₂, and in an earlier test by 38 in VN."}, "notes": ["The spectrum is that of independent particles, without local fields or spin–orbit coupling. The free electrons' damping isn't calculated, but taken as 0.1 eV. The transitions between bands are smeared by 0.1 eV, and their lifetimes, which would smooth peaks and dips, are left out.", "A reflectance is a flat surface's at normal incidence, and the colour is that of its mirror reflection in daylight. They and ε are means over polarisations. The film is free-standing and has that mean ε, and the sunlight is AM1.5G. The sphere is far smaller than the wavelength, and a value for a range is a mean over photon energy. The dip is the lowest clear local minimum from 390 to 750 nm, and its place is only rough.", "The lowest plasmon is taken as the first energy at which ε₁ rises through zero with an ε₂ under 2, or under 5 if that zero is sharp. The strongest peak of energy loss can lie far higher. Over 8 eV ε₁ often grazes zero, so the plasmon can be many eV wide, and another zero could have counted. Its energy hasn't been tested against measurement."], "caution": "The crystal's structure or ground state is in some doubt; see the notes after the results.", "values": {"unscreened_plasma_energy_of_free_electrons_eV": 4.23, "least_unscreened_plasma_energy_over_polarisations_eV": 2.58, "polarisation_of_plasmon_and_onset": "along a", "lowest_plasmon_eV": 11.06, "interband_onset_eV": null, "reflectance_percent": {"450 nm": 51, "550 nm": 53, "633 nm": 60, "650 nm": 61}, "permittivity_at_633_nm": {"ε1": -6.0, "ε2": 19}, "dip_in_reflectance": {"wavelength_nm": 490, "reflectance_percent": 46}, "interband_ε2": {"0.5 eV": 46, "0.75 eV": 48, "1 eV": 36, "1.25 eV": 34, "1.5 eV": 33, "2 eV": 18, "3 eV": 15, "5 eV": 7.7}, "plasmonic_quality_−ε1/ε2_at_633_nm": 0.32, "colour_CIELAB": {"L*": 78, "a*": 6, "b*": 3, "C*": 7}, "sunlight_absorbed_by_an_opaque_piece_percent": 40, "daylight_through_a_10_nm_film_percent": 29, "width_of_hyperbolic_range_eV": 0.01, "absorption_of_a_small_sphere_in_water_um2_per_um3": {"400 to 700 nm": 15, "700 to 1350 nm": 4.1}, "mean_interband_ε2_from_800_to_2500_nm": 40}, "structure": {"cell": {"a": 4.245, "b": 3.763, "c": 10.243}, "sites": [["Y", "2a", 0, 0, 0], ["Pt", "2a", 0, 0, 0.2726], ["Pt", "2b", 0.5, 0, 0.4414], ["In", "2b", 0.5, 0, 0.71]], "relaxed_in": "r²SCAN", "starting_structure": "a calculated one from the Alexandria database"}, "ground_state": {"method": "r²SCAN", "program": "dft", "energy_above_hull_meV_per_atom": 52, "magnetic_order": "none"}, "notes_on_the_results": {"notes": ["The free electrons' plasma energy is 4.23 eV (5.5 along a, 4.1 along b and 2.6 along c). The plasmon is given for light polarised along a, where the crystal conducts best. That polarisation's ε₁ first rises through zero at 3.94 eV, but with an ε₂ of 7.6 that is too damped to count as a plasmon. The lowest zero that is sharp, or has little loss, is the plasmon at 11.06 eV.", "Up to 8 eV, the mean ε₂ of the transitions between bands has local peaks of 54 at 0.6 eV and 18 at 2.8 eV. For light polarised along a, the ε₂ of the transitions between bands is already over 1 at 0.3 eV, the lowest energy that is looked at, so no onset is given. A clear window, in which it stays under 1 just above the plasmon, is looked for only where the plasmon lies under 5 eV.", "At 633 nm, by axis, ε is −11 + 18i along a, −3.4 + 18i along b and −3.8 + 22i along c. Depending on the polarisation, it reflects 66% along a, 56% along b and 59% along c, a contrast of 11 points by the unrounded values.", "Between 0.5 and 5 eV, a small sphere of it in water absorbs with its most prominent peak at 2.44 eV, where its cross-section for each volume is 18 μm² per μm³ and ε is −5.1 + 12i for the polarisation that absorbs most. By 5 eV that cross-section has risen further, to 71. The sphere's plasmon needs ε₁ near −3.5 and a small ε₂.", "From 0.32 eV to 1.63 eV, ε₁ is negative for one polarisation and positive for another, and that is the widest of several such stretches. But to count as hyperbolic it has to be larger in size than ε₂ in both, and no such range is 0.05 eV wide. Within that stretch it comes nearest at 0.39 eV, where ε is −87 + 85i along a, −42 + 47i along b and 26 + 23i along c.", "The remaining notes are on the crystal's structure and ground state.", "The crystal lies 52 meV per atom above another structure of this formula, one from the Materials Project in space group P6_3/mmc."]}, "run_times": {"this_property": ["r²SCAN single point with independent-particle optics (4 atoms, 756 k-points, 378-point k-mesh for the optics, 71 bands, k·p interpolation between the k-points): 84 s on 4 vCPUs (Intel Xeon)."]}}